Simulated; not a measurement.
{"formula": "ZnScAlS4", "space_group": "Imma", "property": "large polarons", "method": {"name": "r²SCAN, by Fröhlich's model and Feynman's solution of it, from the band masses, the Born charges and the vibrations at Γ", "program": "dft", "known_error": "In our tests on six simple semiconductors and halides, the electrons' coupling lay within 20% of the value that follows from measurements in five (listed by Devreese, arXiv:cond-mat/0004497) and was half of it in CuCl (whose measured phonon we took from memory), and holes, edges of d or f bands and compounds of Pb, Bi or Po weren't tested."}, "notes": ["Masses are in electron masses, at the polar phonons' energy from each band edge, and α is the Fröhlich coupling. The model leaves out short-range forces, which can trap a carrier whatever its α.", "The remaining notes are on the crystal's structure and ground state.", "The gap in r²SCAN is typically 20 to 30% too narrow, by our tests."], "caution": "Some of these results are doubtful; see the notes after them.", "structure": {"cell": {"a": 7.251, "b": 7.246, "c": 10.311}, "sites": [["Zn", "4e", 0, 0.25, 0.6263], ["Sc", "4c", 0.25, 0.25, 0.25], ["Al", "4a", 0, 0, 0], ["S", "8h", 0, 0.0051, 0.2365], ["S", "8i", 0.2276, 0.25, 0.0012]], "relaxed_in": "r²SCAN", "starting_structure": "a calculated one from the Alexandria database"}, "values": {"electron_frohlich_coupling": 0.858, "electron_polaron_binding_meV": 42, "electron_polaron_mass_m_e": 0.44, "hole_frohlich_coupling": 1.14, "hole_polaron_binding_meV": 56, "hole_polaron_mass_m_e": 0.73, "mean_longitudinal_polar_phonon_meV": 48}, "ground_state": {"method": "r²SCAN", "program": "dft", "energy_above_hull_meV_per_atom": 38, "magnetic_order": "none"}, "notes_on_the_results": {"notes": ["ε∞ is 6.39 and ε₀ is 13.2, and 1/ε∞ − 1/ε₀, as a mean over directions, is 0.0808. The longitudinal polar modes that screen most lie between 40 and 54 meV.", "Electrons, at Γ: the conductivity mass is 0.38, and α uses ⟨√m⟩² = 0.39. Summed over the polar modes, α is 0.86, and with a mean phonon of 48 meV the length √(ħ/2mω) is 14.3 Å. The polaron is bound by 41.5 meV, and its mass is 0.44.", "Holes, at Γ: the conductivity mass is 0.54, and α uses ⟨√m⟩² = 0.70. Summed over the polar modes, α is 1.14, and with a mean phonon of 48 meV the length √(ħ/2mω) is 10.6 Å. The polaron is bound by 55.5 meV, and its mass is 0.73. With the band's anisotropy, the coupling is taken to add to the polaron's mass as α = 1.59 would in a round band. By direction and band, the masses run from about 0.21 to 2.2 or more, so one mass stands for them only roughly.", "With so narrow a calculated gap, ε∞ and a light band's mass can be far off, and the polarons' values with them."]}, "run_times": {"this_property": ["r²SCAN DFPT Γ-point phonons, permittivity and Born charges with their ground state (14 atoms, 108 k-points, further k-points of its own for the field's response): 47 s on 16 vCPUs (AMD EPYC).", "r²SCAN single point with band energies (14 atoms, 48 k-points, bands at 56 k-points): 13 s on 16 vCPUs (Intel Xeon).", "Together these used 16 vCPU-minutes."]}}